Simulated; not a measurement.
{"formula": "Sn5Se6", "space_group": "C2/m", "property": "orbital make-up of the electronic states", "method": {"name": "r²SCAN+rVV10, with Löwdin's projections of the states", "program": "our DFT code", "known_error": "In our tests on 61 crystals, our DFT code and VASP agreed within 0.05 eV on a centre and 1 point on a share nine times in ten, but another choice of orbitals often changes a share by 10 to 60% of itself, and typically moves a centre by 0.1 eV, or by 0.3 for an early metal's d and 0.7 for a metal's p."}, "notes": ["Our DFT code projects the states on free atoms' orbitals, made orthogonal by Löwdin's method, and our own script averages over energy, so counts and shares are approximate.", "A shell's centre is the mean energy of the middle 80% of its filled states, over all its element's atoms, and its marks are the means around their 10% and 90% points. Its count includes its share of the bonds, so a formally empty shell has one too.", "Energies are from the Fermi level, and states are counted down to −17 eV. A shell may have gaps between its marks, so its centre is a mean and needn't be a level. Weight in a distant band can pull a mark far out, and the centre too.", "Densities of states are of both spins, and are converged to about 5%, except beside narrow peaks and in dips. Those at the Fermi level are averaged over about 0.1 eV, so beside a steep edge they take in its tail.", "The rest of the states lies in shells that aren't named, such as most elements' outer s, or in no orbital, as between the atoms.", "These states are calculated without spin–orbit coupling, which would split Se 4p and Sn 5p."], "structure": {"cell": {"a": 7.129, "b": 12.369, "c": 7.149, "beta": 109.3}, "sites": [["Sn", "2a", 0, 0, 0], ["Sn", "4g", 0, 0.3315, 0], ["Sn", "4h", 0, 0.1633, 0.5], ["Se", "4i", 0.2437, 0, 0.7411], ["Se", "8j", 0.2459, 0.1696, 0.2474]], "relaxed_in": "r²SCAN+rVV10", "starting_structure": "a calculated one from the Alexandria database"}, "values": {"filled_shells": {"Sn 5s": {"electrons_per_atom": 1.8, "centre_eV": -6.18, "lower_mark_eV": -9.7, "upper_mark_eV": -0.7}, "Sn 5p": {"electrons_per_atom": 1.8, "centre_eV": null, "lower_mark_eV": null, "upper_mark_eV": -1.4}, "Se 4p": {"electrons_per_atom": 4.5, "centre_eV": -3.16, "lower_mark_eV": -6.6, "upper_mark_eV": -1.0}}, "states_at_the_fermi_level_per_eV_per_atom": 0.33, "mean_states_per_eV_per_atom_in_ranges_from_the_fermi_level": {"−1.5 to 0 eV": 0.38, "−0.3 to 0 eV": 0.44, "0 to 0.3 eV": 0.33, "0 to 1.5 eV": 0.15}, "shares_at_the_fermi_level_percent": {"Se 4p": 54, "Sn 5s": 27, "Sn 5p": 14, "the rest": 5}, "states_at_the_fermi_level_per_eV_per_atom_of_its_element": {"Sn 5s": 0.2, "Sn 5p": 0.1, "Se 4p": 0.32}}, "ground_state": {"method": "r²SCAN+rVV10", "program": "our DFT code", "energy_above_hull_meV_per_atom": 46, "magnetic_order": "none"}, "notes_on_the_results": {"notes": ["Part of Sn 5p lies far down, among the s bands, which pull its lower mark down to −13.5 eV, and can pull its centre too, which comes out at −4.74 eV, so neither is given as a value.", "Within 1.5 eV of the Fermi level the density of states, per eV and atom and averaged over about 0.1 eV, is highest (0.54) at −0.30 eV. It stays above half of that from −1.03 to +0.42 eV. Within 1.5 eV of the Fermi level it is lowest (0.003) at +0.95 eV."]}, "run_times": {"this_property": ["Our DFT code, r²SCAN+rVV10 single point with density of states (11 atoms, 6×6×6 k-mesh, 1,210-point k-mesh for the density of states): 77 s on 16 vCPUs (Intel Xeon)."]}}